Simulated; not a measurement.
{"formula": "HgZn2Se3", "space_group": "Cc", "property": "surface energy and band edges", "of": {"face": "(1 0 1)", "terminations": ["Se, with HgZn2Se at 0.13 Å beneath it as cut", "Se, with HgZn2Se at 0.12 Å beneath it as cut"]}, "method": {"name": "r²SCAN+rVV10 on a slab, with HSE06 for the band edges that are marked so", "program": "dft", "known_error": "In our tests on ten faces, ionisation energies were on average 0.4 eV off in HSE06 and 0.8 in r²SCAN, and up to 1.1 and 1.7 too low (MgO), and seven faces' affinities 0.3 and 0.4 eV off on average, and up to 0.9 and 1.2; the surface energy is untested."}, "notes": ["The cut breaks 5.6 Zn–Se (2.43 to 2.46 Å) and 2.8 Hg–Se (2.65 Å) bonds per nm², for the two new faces together.", "The slab's two sides differ, so its energy and stress are their means, and any pair of numbers is in the order of the terminations.", "The slab is bare and stoichiometric. A learned potential (PET-OMat) chose its cut and starting positions, from which r²SCAN+rVV10 relaxed it, with its middle held. A reconstruction may have been missed.", "The remaining notes are on the crystal's structure and ground state.", "Without spin–orbit coupling, a narrow gap in r²SCAN+rVV10 of a compound of Sb, Te, Hg or Tl can be too wide as well as too narrow.", "With spin–orbit coupling a gap in r²SCAN+rVV10 is usually too narrow, so it needn't be nearer the real one than the gap without."], "structure": {"cell": {"a": 7.094, "b": 12.335, "c": 7.073, "beta": 109.09}, "sites": [["Hg", "4a", 0, 0.0873, 0], ["Zn", "4a", 0.0025, 0.417, 0.0037], ["Zn", "4a", 0.0034, 0.2545, 0.5056], ["Se", "4a", 0.1055, 0.4184, 0.3698], ["Se", "4a", 0.1379, 0.2629, 0.8726], ["Se", "4a", 0.1405, 0.0947, 0.3961]], "relaxed_in": "r²SCAN+rVV10", "starting_structure": "a calculated one from the Alexandria database", "slab": {"atoms": 96, "thickness_A": 16.4, "surface_cell": {"a": 11.54, "b": 12.33, "gamma": 90.0}}}, "values": {"mean_surface_energy_J_per_m2": 0.46, "ionisation_energy_eV": [5.7, 5.78], "electron_affinity_eV": [4.83, 4.91], "ionisation_energy_hse06_eV": [6.0, 6.08], "electron_affinity_hse06_eV": [4.56, 4.64], "mean_tensile_surface_stress_averaged_over_directions_N_per_m": 0.4, "outer_atoms_move_out_from_slab_middle_A": [{"Se": 0.18}, {"Se": 0.27}]}, "ground_state": {"method": "r²SCAN+rVV10", "program": "dft", "energy_above_hull_meV_per_atom": 15, "magnetic_order": "none"}, "notes_on_the_results": {"notes": ["The values leave out spin–orbit coupling, which takes the crystal's gap from 0.87 to 0.76 eV, and can move both band edges."]}, "run_times": {"this_property": ["The learned potential PET-OMat, first guess at the structure, which DFT may not use (12 atoms): 9 s on 4 vCPUs (AMD EPYC).", "The learned potential PET-OMat, screening and relaxations of candidate slabs, 4 runs (at most 128 atoms): from 47 s (1 face) to 4.0 min (14 faces) on 16 vCPUs, summing to 8.6 min.", "r²SCAN+rVV10 relaxation in a fixed cell, 6 runs (cell with vacuum): from 53 s (24 atoms, 16 k-points, 5 steps) to 5.5 min (96 atoms, 8 k-points, 4 steps) on 16 vCPUs (AMD EPYC), summing to 13 min.", "r²SCAN+rVV10 single point, 17 runs: from 19 s (12 atoms, 136 k-points) to 3.3 min (96 atoms, 8 k-points, cell with vacuum) on 16 vCPUs (AMD EPYC), summing to 27 min.", "r²SCAN+rVV10 single point, 3 runs: from 43 s (12 atoms, 96 k-points) to 63 s (24 atoms, 9 k-points, cell with vacuum) on 4 vCPUs (AMD EPYC), summing to 2.5 min.", "r²SCAN+rVV10 single point with band energies, 3 runs (cell with vacuum): from 2.1 min (36 atoms, 16 k-points, bands at 20 k-points) to 5.6 min (96 atoms, 9 k-points, bands at 12 k-points) on 16 vCPUs (AMD EPYC), summing to 13 min.", "r²SCAN+rVV10 single point with band energies (12 atoms, 4×4×4 k-mesh, bands at 1 k-point): 27 s on 4 vCPUs (AMD EPYC).", "HSE06 single point (12 atoms, 4×4×4 k-mesh): 26 s on 16 vCPUs (AMD EPYC).", "HSE06 single point, 2 runs (cell with vacuum): 12 min (24 atoms, 9 k-points) and 83 min (60 atoms, 3 k-points) on 16 vCPUs (AMD EPYC).", "HSE06 single point (60 atoms, 4 k-points, cell with vacuum): 60 min on 32 vCPUs (AMD EPYC).", "Together these used 74 vCPU-hours.", "These runs were for 5 cuts of its faces together."]}}